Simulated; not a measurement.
{"film": "amorphous In–Ga–Zn oxide (In:Ga:Zn = 3:1:1)", "defect": "one added H", "method": "Plane-wave PAW DFT in VASP 6.6.1, with the potentials In_d, Ga_d_GW, Zn, O and H, at 450 eV, in a periodic amorphous cell of about 72 metal atoms, made self-consistent at the one k-point (¼, ¼, ¼). Each run begins with a rough one in PBEsol, which in a charged cell gives a BRMIX warning, as it starts from neutral atoms. Every run is a single point at a structure that r²SCAN relaxed in our DFT code, in a cell that a learned potential had quenched. A defect's structure is a minimum from a search about one site. It needn't be the lowest there, nor its charge the stable one. The cell has one defect for about 100 O, and a uniform background cancels any charge. Its O are matched to the perfect film's by the least movement, which also names any vacant site, and a distance from the defect is from the nearest of that site and its H. r²SCAN and LAK are meta-GGAs, and HSE06 is a screened hybrid. A quadrupole coupling, as NMR sees it, is C_Q = eQV_zz/h, where V_zz is the largest principal value in size of the electric field gradient at the nucleus, with the atoms at rest and no spin. η is that tensor's asymmetry, from 0 to 1, and near 1 the sign of C_Q means little. Q is 2.85783 for ²H, −25.58 for ¹⁷O, 772 for ¹¹⁵In, 107 for ⁷¹Ga and 122 for ⁶⁷Zn, in mb (Pyykkö, Mol. Phys. 116, 1328, 2018), the last good to 8%. The cores are frozen, so their polarisation is left out. The atoms described are any H, any hydroxyl's O, the nearest metal to any H on metal and, where electrons are trapped, the nearby metal or pair of metals whose spheres gain most s electrons in r²SCAN. Beside an H, those must also match the metals that hold the electrons in our DFT code. If that leaves no O or no metal, the most changed one is added, which is that within 4 Å whose 1s level the defect moves most, up or down. In, Ga and Zn count as bonded to O within 2.65, 2.35 and 2.5 Å, and to H within 2.45, 2.2 and 2.25, and H to O within 1.3.", "film's_making": "The film is modelled by 8 cubic, periodic and stoichiometric cells of 168 atoms, with no surface and no hydrogen of their own. A learned potential cooled each from a melt, at 10 K/ps from 1,900 to 700 K, at no pressure. r²SCAN relaxed the cells to zero pressure, though a cube keeps a shear stress of about 1 GPa, and aged them: it put a vacancy (neutral, and +2) or a proton at each O, or a hydride beside each metal atom, relaxed, undid that and relaxed again, and kept any form that was over 0.04 eV lower with no O–O or metal–metal bond. A wider search can still find lower ones. A sputtered or ALD film isn't made so, and its structure may differ.", "known_errors": "Against PySCF's r²SCAN with all electrons in 11 small molecules, the gradients at In, Ga and Zn were on average 10 to 12% too small with the usual potentials, and 2 to 4% with semicore ones, which free the next s and p shells. With either they were about 4% too small at O, and 3% too large at H. In four cells of amorphous InGaZnO₄, semicore potentials raised In's by 10%, Ga's by 9% and Zn's by 4%. No value here is corrected for that. In five defects' cells with the usual potentials, a cutoff of 600 eV or four k-points moved an element's in r²SCAN by under 1% on average. No larger cell was tried, and no second code has repeated a film.", "lab_check": "Against seven measured couplings of Zn, Ga and O in crystalline oxides and hydroxides, r²SCAN's median miss was 20%, which misses our bar of 15%, LAK's 20% and HSE06's 18%. r²SCAN's were 20 to 26% too small at three Ga, 43% at the one Zn, and up to 17% too large at three O. With semicore potentials, which we tried afterwards, its median miss was 18%. We found none at In or H, or in a film.", "series": "Quadrupole couplings: added H atoms in amorphous In–Ga–Zn oxide (In:Ga:Zn = 3:1:1)", "cell": {"name": "cell 1, site 124", "atoms_with_no_defect": "In42 Ga14 Zn14 O98", "side_Å": 13.01, "film's_density_g/cm³": 6.27}, "charge": "+1", "hydrogen_is": "a hydroxyl", "atoms_within_4_Å_of_the_defect_or_described_below,_by_their_numbers_in_this_cell,_xyz_in_Å": "H 168: 0.00 0.00 0.00; O 142: -0.49 0.39 0.75; O 124: 0.74 -1.58 -1.11; O 105: 2.35 -0.25 0.82; In 31: 1.27 0.93 2.10; In 22: -2.53 -0.57 0.84; Zn 65: -1.40 2.26 1.09; In 21: -1.02 -1.54 -2.23; O 113: -2.67 -0.31 -1.51; In 7: 2.04 -2.27 0.59; In 24: 3.13 1.04 -0.57; O 157: 0.92 -2.35 2.47; O 88: -0.14 2.49 2.60; O 87: -3.13 1.47 1.03; O 111: 2.14 2.71 -1.14; O 119: -2.13 -2.61 1.42; O 159: -0.95 0.06 -3.64; In 25: 2.18 -1.92 -2.59; O 100: 2.71 2.41 1.52", "nuclei": [{"nucleus": "²H of atom 168", "is": "a hydroxyl's H", "neighbours_(and_how_many_O_each_metal_has)": "nearest O at 0.977 and 2.07 Å; its O has Zn at 2.11 Å (4 O), In at 2.26 Å (6 O), In at 2.28 Å (5 O)", "C_Q_MHz": {"r²SCAN": 0.261, "LAK": 0.261, "HSE06": 0.263}, "η": {"r²SCAN": 0.07, "LAK": 0.07, "HSE06": 0.07}}, {"nucleus": "¹⁷O of atom 142", "is": "a hydroxyl's O", "neighbours_(and_how_many_O_each_metal_has)": "Zn at 2.11 Å (4 O), In at 2.26 Å (6 O), In at 2.28 Å (5 O); H at 0.977 Å", "from_the_defect_Å": 0.98, "in_the_perfect_film": "Zn at 1.94 Å (4 O), In at 2.07 Å (6 O), In at 2.14 Å (5 O)", "moved_from_there_Å": 0.19, "in_the_perfect_film_in_r²SCAN": {"C_Q_MHz": -4.99, "η": 0.82}, "C_Q_MHz": {"r²SCAN": -5.64, "LAK": -5.81, "HSE06": -5.69}, "η": {"r²SCAN": 0.77, "LAK": 0.66, "HSE06": 0.81}}, {"nucleus": "⁶⁷Zn of atom 65", "is": "the most changed metal within 4 Å", "neighbours": "O at 1.90, 1.91, 1.98 and 2.11 Å; nearest metal In at 3.06 Å", "from_the_defect_Å": 2.87, "in_the_perfect_film": "O at 1.90, 1.94, 1.97 and 2.04 Å; nearest metal In at 2.97 Å", "moved_from_there_Å": 0.05, "in_the_perfect_film_in_r²SCAN": {"C_Q_MHz": 28.1, "η": 0.72}, "C_Q_MHz": {"r²SCAN": 33.1, "LAK": 33.7, "HSE06": 33.7}, "η": {"r²SCAN": 0.13, "LAK": 0.13, "HSE06": 0.12}}], "other_atoms_within_4_Å": {"columns": "the atom (and its neighbours), its distance from the defect in Å, C_Q in MHz in the perfect film in r²SCAN, the same here in r²SCAN, LAK and HSE06, and η here in r²SCAN", "rows": ["O 124 (In3) 2.07 6.25 5.35 4.95 5.65 0.30", "O 105 (In3) 2.51 4.04 4.68 4.30 4.94 0.20", "In 31 (5 O) 2.63 199 212 210 223 1.00", "In 22 (6 O) 2.73 -301 -235 -232 -251 0.38", "In 21 (5 O) 2.90 -103 72 71 -76 0.99", "O 113 (In4) 3.08 -2.73 -2.73 -2.63 -2.84 0.59", "In 7 (6 O) 3.11 216 253 250 266 0.49", "In 24 (5 O) 3.35 -322 -315 -311 -337 0.87", "O 157 (In4) 3.53 -2.41 -2.46 -2.32 -2.61 0.96", "O 88 (In3Zn) 3.60 1.64 -0.99 0.94 -1.05 0.97", "O 87 (In2Zn, was In3Zn) 3.61 2.41 2.71 2.38 2.92 0.39", "O 111 (In2Zn) 3.64 4.93 4.71 4.19 5.01 0.72", "O 119 (In3Zn) 3.65 2.07 -2.91 -2.71 -3.12 0.84", "O 159 (In3) 3.76 5.07 5.00 4.47 5.36 0.59", "In 25 (5 O) 3.89 -211 -200 -198 -213 0.68", "O 100 (In4) 3.93 2.49 2.37 2.12 2.56 0.51"]}, "run_times": ["r²SCAN ground state, with core levels and field gradients, in VASP, 2 runs (168 to 169 atoms): 529 to 630 s each on 16 vCPUs (Intel Xeon).", "LAK ground state, with core levels and field gradients, in VASP (169 atoms): 916 s on 16 vCPUs (AMD EPYC).", "HSE06 ground state, with core levels and field gradients, in VASP (169 atoms): 3,051 s on 16 vCPUs (Intel Xeon)."]}